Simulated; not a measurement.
{"formula": "La2Co4InGe3", "space_group": "P-4m2", "property": "plasma frequency and Fermi velocity", "method": {"name": "r²SCAN", "program": "The DFT code and BoltzTraP2 26.3.1", "known_error": "In our tests on 28 metals, its plasma frequencies missed the measured ones by 13% in the median and were mostly too high, most of all in the magnets Fe and FeSn, at 1.7 and 2.6 times the measured."}, "notes": ["BoltzTraP2 interpolated the bands from 504 irreducible k-points. The sums over the Fermi surface are at 300 K, without spin–orbit coupling, averaged over magnetic domains. The plasma frequency is Drude's, unscreened. All electrons are taken to have one mean free path λ, which isn't calculated. Correlations that make electrons heavier are left out.", "These are the figures of the magnetic order that is given, and can change much with that order.", "The remaining notes are on the crystal's structure and ground state.", "r²SCAN puts the magnetic metals Cr, Fe and Co too low in energy beside many of their compounds, so one that has been made can seem unstable, most of all where that element is among its competing phases.", "r²SCAN can give a metal moments that are too large, or that the real one lacks, and can choose the wrong order."], "structure": {"cell": {"a": 4.195, "c": 10.456}, "sites": [["La", "2g", 0, 0.5, 0.2342], ["Co", "1a", 0, 0, 0], ["Co", "1b", 0.5, 0.5, 0], ["Co", "2g", 0, 0.5, 0.6446], ["In", "1c", 0.5, 0.5, 0.5], ["Ge", "1d", 0, 0, 0.5], ["Ge", "2g", 0, 0.5, 0.8815]], "relaxed_in": "r²SCAN", "starting_structure": "a guess, made by putting other elements into a known structure and scaling its cell"}, "values": {"plasma_frequency_eV": 3.19, "rms_fermi_velocity_1e5_m_per_s": 3.61, "resistivity_times_mean_free_path_1e-16_ohm_m2": 18.9, "lowest_plasma_frequency_eV": 2.5, "highest_plasma_frequency_eV": 3.48, "resistivity_times_mean_free_path_along_best_axis_1e-16_ohm_m2": 16.2, "resistivity_times_mean_free_path_along_worst_axis_1e-16_ohm_m2": 28.5, "spin_polarisation_of_current_percent": 2}, "ground_state": {"method": "r²SCAN", "program": "dft", "energy_above_hull_meV_per_atom": 137, "magnetic_order": "ferrimagnetic"}, "notes_on_the_results": {"notes": ["The plasma frequency is 3.48 eV in the ab plane and 2.50 along c, with a root mean square of 3.19.", "The resistivity times λ is 16.2 × 10⁻¹⁶ Ω m² in the ab plane and 28.5 along c, with a harmonic mean of 18.9.", "The mean plasma frequency is 2.27 eV for the spin of the positive moments and 2.24 eV for the spin of the negative moments, which add in squares. In these sums the two spins have 0.26 and 0.29 states per eV and atom, with root-mean-square velocities of 3.72 and 3.50 × 10⁵ m/s. With one relaxation time, the current's spin polarisation is 2%, in favour of the spin of the positive moments.", "The remaining notes are on the crystal's structure and ground state.", "Its opposed Co moments are equal, as in an antiferromagnet, and it counts as ferrimagnetic only because no symmetry relates their sites."]}, "run_times": {"this_property": ["r²SCAN single point with band energies, 5 runs (10 atoms, 576 k-points, spin-polarised): from 46 s (bands at 82 k-points) to 1.7 min (bands at 504 k-points) on 16 vCPUs (AMD EPYC), summing to 6.5 min.", "BoltzTraP2, band interpolation and Boltzmann transport, 3 runs (10 atoms, 14 bands): from 4 s (82 irreducible k-points) to 5 s (504 irreducible k-points) on 4 vCPUs (AMD EPYC), summing to 14 s.", "Together these used 1.7 vCPU-hours."]}}